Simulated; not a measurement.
{"formula": "Fe2Rh4InGa", "space_group": "P4/mmm", "property": "magnetic ground state among collinear orders", "method": {"name": "r²SCAN", "program": "dft", "known_error": "On metals of V to Ni other than oxides and halides in our tests, it told rightly whether a magnet has a net moment or is an antiferromagnet in 82 of 96, made strong magnets' net moments 14% too large on average, and gave moments to 13 of 22 that have no magnetic order. Its competing phases and elements may have used any of our builds. Put on one zero, their energies agreed within 0.13 meV per atom in nine of ten, but about one magnetic run in fifty ended in another state."}, "notes": ["The moments are spins alone, and a site's is that within a sphere whose radius is about 0.4 of its atom's shortest bond.", "A label such as Fe1 counts that element's sites, in the structure's order.", "Moments that are too large can reverse the polarisation's sign, as they do in iron.", "r²SCAN puts the magnetic metals Cr, Fe and Co too low in energy beside many of their compounds, so one that has been made can seem unstable, most of all where that element is among its competing phases.", "In our tests r²SCAN made most magnetic metals' net moments too large, a few by over half. A weak moment can be several times too large, and even a large one may not be real."], "caution": "Some of these results are doubtful; see the notes after them.", "values": {"magnetic_order": "ferromagnetic", "kind_of_order_is_decided_in_this_method": true, "net_moment_μB_per_formula_unit": 8.95, "magnetisation_T": 0.92, "site_moments_μB": {"Fe1": 3.42, "Fe2": 3.44, "Rh": 0.59}, "spin_polarisation_at_fermi_level_percent": -41, "list_of_orders": [{"order": "parallel spins", "energy_meV_per_magnetic_atom": 0}, {"order": "spins opposed in half of the Fe1–Fe1 pairs at 4.22 Å, half of the Fe2–Fe2 pairs at 4.22 Å and 1/4 of the Fe1–Fe2 pairs at 4.36 Å", "energy_meV_per_magnetic_atom": 106}, {"order": "spins opposed in none of the Fe1–Fe1 pairs at 4.22 Å, all of the Fe2–Fe2 pairs at 4.22 Å and half of the Fe1–Fe2 pairs at 4.36 Å", "energy_meV_per_magnetic_atom": 108}, {"order": "spins opposed in all of the Fe1–Fe1 pairs at 4.22 Å, none of the Fe2–Fe2 pairs at 4.22 Å and half of the Fe1–Fe2 pairs at 4.36 Å", "energy_meV_per_magnetic_atom": 145}]}, "structure": {"cell": {"a": 4.227, "c": 6.348}, "sites": [["Fe", "1a", 0, 0, 0], ["Fe", "1d", 0.5, 0.5, 0.5], ["Rh", "4i", 0, 0.5, 0.2348], ["In", "1b", 0, 0, 0.5], ["Ga", "1c", 0.5, 0.5, 0]], "relaxed_in": "r²SCAN", "starting_structure": "a calculated one from the Open Quantum Materials Database"}, "ground_state": {"method": "r²SCAN", "program": "dft", "energy_above_hull_meV_per_atom": 6}, "notes_on_the_results": {"notes": ["By their coarse meshes of k-points, the list's energies can be several meV off.", "The polarisation is averaged over about 0.1 eV, and is negative since it favours the minority spin.", "This is the lowest state found from 12 collinear starts. The list's distances and energies, per Fe, are from rougher runs with fewer k-points, on the structure relaxed from parallel spins. With the two compared states relaxed and with the full k-points, the best other state of short period (spins opposed in all of the Fe1–Fe1 pairs at 4.22 Å, all of Fe2–Fe2 at 4.22 Å and half of Fe1–Fe2 at 4.36 Å) lies 152 meV per Fe higher. An order that turns over less often, as with two layers up and two down, or unevenly, as with one spin in four, lies closer to parallel spins, at +106 meV per Fe in the rougher runs, but isn't counted as the best other state. At least one more order whose period is longer than the shortest in its direction lies closer too, and isn't counted either. The list leaves out further states, from +113 up."]}}